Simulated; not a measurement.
{"formula": "ScCo3C", "space_group": "Pm-3m", "property": "electron–phonon coupling and superconductivity", "method": {"name": "An attempt at harmonic phonons and their coupling to the electrons by linear response in r²SCAN, without spin–orbit coupling, and then at the isotropic Eliashberg equations, with an assumed μ* of 0.13, the conventional value (arXiv:cond-mat/9604124), which we take at the phonons' root mean square energy", "program": "dft", "known_error": "In our tests on 39 superconductors it gave 0.3 to 5.5 times the measured transition temperature, and typically 1.3 times, on 20 its λ was typically 1.5 times the value inferred from experiment, and a few metals that hardly superconduct, or don't, got transitions of up to 12 K."}, "notes": ["The remaining notes are on the crystal's structure and ground state.", "r²SCAN puts the magnetic metals Cr, Fe and Co too low in energy beside many of their compounds, so one that has been made can seem unstable, most of all where that element is among its competing phases.", "r²SCAN can give a metal moments that are too large, or that the real one lacks, and can choose the wrong order."], "caution": "Some of these results are doubtful; see the notes after them.", "structure": {"cell": {"a": 3.833}, "sites": [["Sc", "1a", 0, 0, 0], ["Co", "3c", 0, 0.5, 0.5], ["C", "1b", 0.5, 0.5, 0.5]], "relaxed_in": "r²SCAN", "starting_structure": "a calculated one from the Materials Project"}, "values": {"electron_phonon_coupling_lambda": null, "superconducting_temperature_K": null}, "ground_state": {"method": "r²SCAN", "program": "dft", "energy_above_hull_meV_per_atom": 84, "magnetic_order": "ferromagnetic"}, "notes_on_the_results": {"notes": ["No value is given. The ground state has moments, which a run in PBEsol didn't keep, and this calculation is of the crystal without them.", "It is a semimetal or a poor metal, with a plasma energy of 0.8 eV in r²SCAN, whose few carriers depend too much on the functional and the mesh. The run's numbers follow all the same. They may be far off.", "The DFT code relaxed the crystal again in r²SCAN, where its volume is 4.4% smaller. Linear response gave its harmonic phonons and their coupling to the electrons, on a mesh that stands for a supercell 13 Å wide. The electrons' smearing of 0.4 eV, with which the phonons were calculated, can hide a weak charge-density wave. For the sums over the Fermi surface, the phonons and their coupling were interpolated onto a much denser mesh.", "Coupling: λ = 0.05, with 0.21 states per eV per atom at r²SCAN's Fermi level. The density of states is averaged over much less than 0.1 eV, and a mean over that range differs from it. The phonons that couple have a logarithmic mean of 20.0 meV and a root mean square of 30.3 meV, so λ⟨ω²⟩ = 42 meV². That product goes inversely as the mass of the atoms that move, so it weighs light atoms most, and compares the strength of scattering only between crystals of like masses. The highest phonon is 87.4 meV.", "Phonons under 23.5 meV give half of λ. By wavevector, the 5% of the zone that couples most strongly gives half. The three lowest of the 15 branches give 34%. By the atoms that move, Sc gives 0.01, Co gives 0.03 and C gives 0.01.", "Transition: the isotropic Eliashberg equations give none down to 0.1 K with an assumed repulsion of μ* = 0.13, or even 0.10.", "The coupling makes the electrons 1 + λ = 1.05 times as heavy, and with that their heat capacity over the temperature is γ = 2.55 mJ/(mol K²) per formula unit. The bands alone give a plasma energy of E = 0.8 eV and a Fermi speed of v = 0.12 × 10⁶ m/s, in the mean over directions. With no isotropic transition, no gap, penetration depth or coherence length is given.", "With an eighth of the points on the mesh for the Fermi surface, λ comes out 4% lower. The density of states on the mesh for the Fermi surface is 4% above the converged one, so λ is probably about as much too high. The figure that is given for the states at the Fermi level is the converged one, and not the mesh's. The phonons' own mesh wasn't refined."]}, "run_times": {"this_property": ["r²SCAN single point, 2 runs (5 atoms): 5 s (256 k-points) and 5 s (1,458 k-points) on 4 vCPUs (AMD EPYC).", "r²SCAN relaxation (5 atoms, 686 k-points, 6 steps): 7 s on 4 vCPUs (AMD EPYC).", "r²SCAN DFPT electron–phonon coupling with its ground state, Boltzmann resistivity and Eliashberg equations (5 atoms, 864 k-points, 32-point q-mesh, 16,384-point fine k- and q-mesh): 11 min on 16 vCPUs (AMD EPYC).", "Together these used 3.0 vCPU-hours."]}}